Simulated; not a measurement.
{"material": "amorphous SiO₂/largely crystalline HfO₂ with an oxide layer of 75% Yb and 25% Sr", "family": "dipole layers between amorphous silica and largely crystalline hafnia", "design": {"dopant": "Yb", "codopant": "Sr", "share": 25}, "added_cations_1e14_per_cm2": {"Sr": 1.81, "Yb": 5.44}, "method": "Learned potentials made this structure. NEP89 quenched the two films, and PET-MAD relaxed them, and then, with every mass set to 25 u, melted the middle of the stack at 5000 K, held it at 3200 K for 4.5 ps, cooled it to 1400 K in 9 ps and then to 100 K, and relaxed it. r²SCAN in VASP at 420 eV (PAW, Γ point, dipole correction) then relaxed it for up to 12 steps, towards 0.12 eV/Å. Atoms tagged 0 stayed where the potentials put them, and those tagged 2 moved as one body. A threshold shift is the vacuum step of a blank, which is the same stack with a layer of HfO₂, less this stack's. The learned potential is poor for open 4f shells, so it melted Lu in place of Yb, and only the DFT relaxation tells the two apart. There Yb is trivalent, with its 4f electrons held in the core, so their levels are left out of the gap. Our DFT code has no PAW file of Eu, Gd or Yb with 4f in the core, so VASP calculated these cells. The undoped ones are our DFT code's.", "check_against_measurements": "This method missed its check: for six elements, differences between mean shifts were 0.32 V off, where 0.25 was allowed and predicting no change gives 0.44. That supports a large change's direction, and not its size. The other quantities are unchecked. Measured with Sr alone, in other stacks: the most negative of five caps of unknown dose (Kirsch et al., Applied Physics Letters, 2008), whose shifts were 0.25 to 0.6 V in size (Sivasubramani et al., VLSI Symposium 2007). No measured shift was compared for Yb.", "limits": "There is no silicon channel, gate metal or fixed charge, and the layer was put at the interface by hand. The potentials have no explicit long-range electrostatics. PET-MAD's energies favour large dipoles more than r²SCAN's do, so it probably exaggerates differences between layers. The slab's free faces can set its gap. The melt's height is fixed by an assumed volume for each oxide, which the added thickness mostly repeats.", "note": "This is one small glass. Its step scatters from glass to glass by 0.6 to 1.2 V, depending on the layer, so only the mean of many is a prediction. A state's shares are of its weight inside VASP's PAW spheres, and another division would give other shares.", "zero_of_the_shifts": "The blank only adds HfO₂ to HfO₂, which should shift nothing, yet its vacuum step lies 0.26 ± 0.05 V from that of the stack with no layer, for an unknown cause. So the zero of these shifts is unsure by about that much, and those from the blank were mostly more negative than the measured ones.", "threshold_shift_of_all_cells_V": {"mean": -0.468, "standard_error": 0.078, "cells": 127, "mean_from_the_stack_with_no_layer": -0.205}, "r2SCAN": {"vacuum_step_hafnia_less_silica_eV": -1.603, "slab_gap_eV": 4.147, "highest_filled_state_shares": {"Si": 0.01, "O": 0.95, "Hf": 0.0, "Yb": 0.04, "Sr": 0.0}, "lowest_empty_state_shares": {"Si": 0.0, "O": 0.16, "Hf": 0.78, "Yb": 0.03, "Sr": 0.02}, "threshold_shift_V": -0.25, "largest_force_left_eV_per_angstrom": 0.295, "dopants": {"Sr": {"effective_coordination_number": 5.06, "oxygen_bond_angstrom": 2.592, "share_of_its_oxygens_on_Si": 0.54, "share_of_its_oxygens_on_Hf": 0.62}, "Yb": {"effective_coordination_number": 5.19, "oxygen_bond_angstrom": 2.194, "share_of_its_oxygens_on_Si": 0.61, "share_of_its_oxygens_on_Hf": 0.54}}, "Si_O_Si_bridges": 37, "oxygens_on_one_Si": 22, "O_O_bonds": 0}, "structure_from_the_learned_potentials": {"cell_angstrom": [10.5, 10.5, 29.0], "elements": "Si Si Si O O O O O Si O O O O O O O O O Si O Si O O O Si O O O O O Si O Si O O Si Si O Si Si Si O O O Si O O O Si O O Si O Si Si O O O O O O O O Si O O O Si Si O Si Si Hf O O Hf Hf O Hf O O O O O O Hf O Hf O Hf Hf O O Hf Hf O O O O Hf O O Hf O O O O Hf Hf Hf O Hf O O O O O Hf O O O O O Hf O Hf Hf O Hf O O O Hf O Hf O O O O O Hf O O O Yb O O O O Yb O O Yb O Sr Yb Yb Yb Sr O O O O", "tags": "1010001100100101101101001010101101011000111101100110110100011001010110001221222122211212222212121222111211211122111121211121212211112222212111211111111111111111111", "positions_angstrom": [[5.328, 9.074, 11.156], [5.356, 6.507, 5.894], [5.201, 2.558, 9.046], [4.18, 5.397, 5.733], [1.628, 4.806, 5.661], [1.114, 8.47, 7.828], [4.833, 4.194, 9.269], [3.064, 1.525, 12.422], [8.049, 5.33, 6.105], [6.78, 2.412, 8.558], [0.904, 4.272, 15.834], [6.089, 2.103, 6.042], [2.906, 4.525, 7.957], [4.26, 2.975, 14.535], [0.042, 10.028, 6.029], [8.901, 4.586, 15.243], [5.305, 7.966, 12.352], [6.75, 5.894, 5.3], [3.471, 5.318, 9.204], [6.519, 10.118, 11.324], [1.043, 8.726, 6.235], [5.524, 8.113, 9.796], [2.514, 9.02, 5.676], [9.442, 9.755, 8.362], [0.667, 1.678, 9.648], [4.476, 9.098, 7.58], [0.802, 9.034, 10.356], [7.927, 3.803, 6.614], [3.91, 9.944, 10.984], [8.487, 1.21, 6.811], [9.334, 3.782, 10.618], [2.264, 1.397, 9.918], [0.017, 8.71, 8.985], [8.517, 3.499, 18.86], [3.513, 2.834, 6.02], [3.521, 1.019, 10.896], [10.161, 3.535, 15.118], [0.571, 7.324, 5.575], [4.574, 1.642, 6.393], [4.758, 7.742, 8.414], [3.68, 1.606, 13.985], [10.475, 0.976, 11.008], [4.817, 1.899, 10.479], [2.262, 1.235, 14.748], [0.358, 5.767, 6.014], [0.191, 3.229, 9.832], [9.123, 0.63, 13.858], [5.62, 6.753, 7.476], [9.351, 6.058, 8.54], [0.037, 7.106, 12.03], [8.74, 4.974, 9.579], [4.083, 9.208, 5.999], [2.658, 5.307, 10.576], [7.646, 5.017, 16.177], [9.804, 0.37, 7.233], [9.6, 7.404, 9.375], [4.896, 7.964, 5.274], [0.142, 5.61, 7.635], [4.504, 1.344, 7.998], [8.018, 5.968, 17.528], [9.793, 4.751, 11.815], [0.369, 1.413, 7.938], [4.37, 0.25, 5.575], [0.077, 8.681, 11.785], [9.456, 5.36, 5.279], [6.798, 3.724, 16.667], [3.315, 7.041, 8.58], [1.541, 8.159, 14.233], [5.388, 10.272, 15.576], [8.207, 6.273, 7.426], [3.06, 4.377, 6.334], [7.349, 2.369, 7.022], [1.907, 5.805, 16.351], [9.886, 5.263, 23.669], [6.389, 8.07, 23.725], [6.552, 2.496, 18.48], [1.14, 9.221, 23.294], [9.888, 0.012, 23.67], [8.137, 3.97, 23.298], [9.956, 0.044, 17.849], [1.138, 7.751, 21.903], [1.136, 5.226, 21.711], [2.887, 5.263, 23.665], [0.21, 3.123, 13.674], [5.604, 8.622, 15.582], [2.888, 1.387, 22.195], [0.8, 3.628, 18.798], [8.14, 9.22, 23.298], [6.385, 2.82, 23.726], [6.387, 1.384, 22.2], [1.137, 3.971, 23.293], [8.135, 2.499, 21.912], [6.86, 0.375, 15.635], [2.889, 6.637, 22.195], [7.992, 5.301, 19.61], [4.646, 10.476, 21.712], [1.528, 1.409, 17.717], [2.889, 8.073, 23.72], [4.643, 5.227, 21.713], [4.638, 3.97, 23.296], [4.61, 2.604, 17.815], [2.763, 1.061, 19.975], [0.958, 10.376, 19.527], [8.138, 7.75, 21.909], [3.053, 4.719, 17.657], [10.14, 8.812, 19.445], [8.137, 5.223, 21.715], [6.652, 7.608, 17.091], [9.926, 2.216, 18.171], [2.247, 10.474, 16.38], [4.64, 7.751, 21.907], [9.886, 1.384, 22.198], [1.912, 9.276, 18.032], [6.581, 5.989, 15.42], [2.81, 8.87, 14.988], [6.404, 6.531, 20.121], [8.137, 10.474, 21.716], [2.803, 2.736, 18.722], [6.387, 5.261, 23.672], [0.408, 9.857, 15.728], [5.164, 6.456, 17.806], [0.723, 7.35, 15.419], [1.136, 10.476, 21.711], [8.836, 0.248, 15.896], [9.891, 8.072, 23.721], [10.468, 8.453, 17.35], [4.641, 9.221, 23.296], [1.136, 2.5, 21.904], [1.279, 5.421, 19.607], [2.929, 6.653, 20.044], [6.435, 1.113, 19.945], [9.855, 6.019, 20.06], [6.389, 6.634, 22.199], [4.638, 2.501, 21.906], [9.887, 6.635, 22.197], [6.388, 0.011, 23.674], [2.889, 0.013, 23.664], [6.165, 4.133, 19.553], [2.886, 2.823, 23.719], [4.698, 0.335, 14.186], [4.603, 5.507, 19.537], [6.674, 8.929, 18.547], [9.888, 2.822, 23.723], [9.765, 2.237, 16.064], [4.74, 4.275, 16.163], [3.039, 4.096, 20.093], [2.284, 7.0, 13.341], [3.61, 5.879, 15.31], [8.001, 1.247, 17.76], [1.273, 5.443, 12.122], [0.929, 9.265, 13.102], [9.978, 1.228, 20.022], [4.366, 7.498, 14.168], [0.907, 6.624, 17.924], [4.565, 9.708, 19.413], [0.615, 1.109, 13.213], [8.19, 10.191, 19.407], [8.233, 0.654, 11.793], [8.17, 6.781, 11.582], [4.292, 0.021, 16.771], [9.046, 9.127, 11.753], [8.294, 2.655, 11.035], [8.588, 8.675, 16.561]]}, "structure_after_r2SCAN": {"cell_angstrom": [10.5, 10.5, 29.0], "elements": "Si Si Si O O O O O Si O O O O O O O O O Si O Si O O O Si O O O O O Si O Si O O Si Si O Si Si Si O O O Si O O O Si O O Si O Si Si O O O O O O O O Si O O O Si Si O Si Si Hf O O Hf Hf O Hf O O O O O O Hf O Hf O Hf Hf O O Hf Hf O O O O Hf O O Hf O O O O Hf Hf Hf O Hf O O O O O Hf O O O O O Hf O Hf Hf O Hf O O O Hf O Hf O O O O O Hf O O O Yb O O O O Yb O O Yb O Sr Yb Yb Yb Sr O O O O", "tags": "1010001100100101101101001010101101011000111101100110110100011001010110001221222122211212222212121222111211211122111121211121212211112222212111211111111111111111111", "positions_angstrom": [[5.67, 9.255, 10.911], [5.356, 6.507, 5.894], [5.223, 2.616, 8.993], [4.18, 5.397, 5.733], [1.628, 4.806, 5.661], [1.114, 8.47, 7.828], [4.889, 4.249, 9.18], [3.204, 1.619, 12.248], [8.049, 5.33, 6.105], [6.78, 2.412, 8.558], [1.45, 4.747, 15.238], [6.089, 2.103, 6.042], [2.906, 4.525, 7.957], [4.666, 3.333, 14.054], [0.042, 10.028, 6.029], [9.424, 4.936, 14.788], [5.932, 8.249, 12.178], [6.75, 5.894, 5.3], [3.518, 5.334, 9.172], [6.787, 10.373, 10.824], [1.043, 8.726, 6.235], [5.612, 8.14, 9.706], [2.514, 9.02, 5.676], [9.442, 9.755, 8.362], [0.783, 1.723, 9.565], [4.476, 9.098, 7.58], [0.852, 9.033, 10.318], [7.927, 3.803, 6.614], [4.158, 10.0, 10.932], [8.487, 1.21, 6.811], [9.536, 3.921, 10.567], [2.372, 1.352, 9.809], [0.017, 8.71, 8.985], [9.022, 3.895, 18.368], [3.513, 2.834, 6.02], [3.657, 1.037, 10.759], [10.687, 3.895, 14.694], [0.571, 7.324, 5.575], [4.574, 1.642, 6.393], [4.758, 7.742, 8.414], [4.011, 1.933, 13.682], [10.604, 1.004, 10.901], [4.901, 2.002, 10.443], [2.652, 1.706, 14.584], [0.358, 5.767, 6.014], [0.384, 3.283, 9.821], [9.475, 0.944, 13.618], [5.62, 6.753, 7.476], [9.351, 6.058, 8.54], [0.272, 7.306, 12.341], [8.78, 4.876, 9.462], [4.083, 9.208, 5.999], [2.806, 5.316, 10.597], [8.172, 5.435, 15.697], [9.804, 0.37, 7.233], [9.632, 7.39, 9.401], [4.896, 7.964, 5.274], [0.142, 5.61, 7.635], [4.504, 1.344, 7.998], [8.538, 6.352, 17.064], [10.013, 5.059, 11.601], [0.369, 1.413, 7.938], [4.37, 0.25, 5.575], [0.2, 8.801, 11.788], [9.456, 5.36, 5.279], [7.273, 4.168, 16.182], [3.315, 7.041, 8.58], [1.904, 8.481, 13.916], [5.795, 10.627, 15.258], [8.207, 6.273, 7.426], [3.06, 4.377, 6.334], [7.349, 2.369, 7.022], [2.43, 6.213, 15.95], [10.405, 5.676, 23.176], [6.908, 8.483, 23.231], [7.065, 2.898, 18.026], [1.658, 9.634, 22.8], [10.407, 0.426, 23.177], [8.656, 4.383, 22.805], [10.416, 0.396, 17.461], [1.657, 8.164, 21.41], [1.655, 5.64, 21.218], [3.406, 5.676, 23.171], [0.719, 3.468, 13.233], [5.999, 8.982, 15.239], [3.407, 1.8, 21.701], [1.314, 4.009, 18.298], [8.659, 9.633, 22.804], [6.904, 3.233, 23.232], [6.906, 1.797, 21.707], [1.656, 4.384, 22.799], [8.654, 2.912, 21.418], [7.262, 0.726, 15.307], [3.408, 7.05, 21.701], [8.513, 5.681, 19.14], [5.165, 10.889, 21.219], [1.978, 1.721, 17.398], [3.408, 8.486, 23.227], [5.162, 5.64, 21.22], [5.157, 4.384, 22.802], [5.116, 2.993, 17.364], [3.282, 1.449, 19.534], [1.444, 10.768, 19.094], [8.657, 8.163, 21.415], [3.524, 5.056, 17.211], [10.593, 9.211, 19.065], [8.656, 5.637, 21.221], [7.158, 7.991, 16.645], [10.435, 2.593, 17.748], [2.674, 10.8, 16.024], [5.159, 8.164, 21.413], [10.404, 1.798, 21.704], [2.359, 9.603, 17.659], [7.268, 6.485, 14.839], [3.187, 9.248, 14.635], [6.926, 6.917, 19.636], [8.656, 10.888, 21.222], [3.297, 3.101, 18.274], [6.906, 5.674, 23.178], [0.842, 10.232, 15.373], [5.731, 6.748, 17.322], [1.15, 7.729, 15.17], [1.655, 10.889, 21.217], [9.251, 0.569, 15.594], [10.41, 8.485, 23.228], [10.935, 8.793, 16.998], [5.16, 9.634, 22.802], [1.654, 2.913, 21.41], [1.805, 5.78, 19.148], [3.469, 7.014, 19.562], [6.965, 1.533, 19.477], [10.37, 6.39, 19.578], [6.908, 7.047, 21.705], [5.157, 2.914, 21.412], [10.406, 7.049, 21.703], [6.907, 0.424, 23.18], [3.408, 0.426, 23.17], [6.689, 4.512, 19.108], [3.405, 3.236, 23.225], [5.055, 0.676, 13.886], [5.136, 5.862, 19.073], [7.16, 9.32, 18.083], [10.407, 3.235, 23.229], [10.348, 2.615, 15.651], [5.189, 4.553, 15.718], [3.554, 4.446, 19.636], [2.69, 7.299, 13.103], [4.17, 6.261, 14.993], [8.515, 1.648, 17.318], [1.467, 5.552, 12.15], [1.233, 9.571, 12.85], [10.479, 1.642, 19.579], [4.732, 7.889, 13.82], [1.444, 6.988, 17.535], [5.026, 10.036, 18.966], [0.954, 1.33, 13.024], [8.67, 10.577, 18.99], [8.47, 0.785, 11.617], [8.308, 6.87, 12.117], [4.706, 0.37, 16.458], [9.164, 9.215, 11.837], [8.56, 2.815, 11.153], [9.057, 9.029, 16.172]]}, "run_times": ["melt and quench of 2 cells with the learned potential PET-MAD, 64 runs (163 atoms): 2,283 to 5,986 s each on 4 vCPUs (AMD EPYC, Intel Xeon).", "r²SCAN relaxation in VASP, 127 runs (163 atoms): 1,312 to 5,011 s each on 16 vCPUs (AMD EPYC, Intel Xeon).", "HSE06 single point in VASP, 4 runs (163 atoms): 970 to 1,998 s each on 16 vCPUs (AMD EPYC)."]}